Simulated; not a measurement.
{"formula": "Cu6Zn3As4S12", "space_group": "R3", "property": "point defect", "of": {"defect": "N on S's site", "site": ["S", "9b", 0.1052, 0.3551, 0.7393]}, "method": {"name": "HSE06 supercell at one k-point, with the atoms held where r²SCAN left them after a search in PBEsol, and corrected for its size", "program": "VASP 6.6.1, with our DFT code for the band gap and the permittivities, and pydefect 0.10.1 for the correction", "known_error": "Only two deep acceptors' levels were checked, which were 0.06 and 0.13 eV deeper than measured."}, "notes": ["Only the nearest neighbours are listed, so longer bonds may be left out.", "The remaining notes are on the crystal's structure and ground state.", "r²SCAN puts Cu's and Ag's filled d levels too high, so such a compound's gap is typically 0.6 to 1.1 eV too narrow, and can close."], "caution": "Some of these results are doubtful; see the notes after them.", "structure": {"cell": {"a": 13.43, "c": 9.141}, "sites": [["Cu", "9b", 0.037, 0.592, 0], ["Cu", "9b", 0.0526, 0.1674, 0.6776], ["Zn", "9b", 0.1067, 0.3584, 0.9963], ["As", "3a", 0, 0, 0.3121], ["As", "9b", 0.1629, 0.1168, 0.9969], ["S", "9b", 0.0311, 0.5977, 0.7501], ["S", "9b", 0.0453, 0.1694, 0.4274], ["S", "9b", 0.1052, 0.3551, 0.7393], ["S", "9b", 0.1921, 0.1317, 0.7541]], "relaxed_in": "r²SCAN", "starting_structure": "a calculated one from the Materials Cloud three-dimensional crystals database, as copied in the data set Massive Atomic Diversity"}, "values": {"host_band_gap_eV": 1.64, "stable_charges": [0, -1], "transition_levels": [{"charges": "0/-1", "above_valence_band_eV": null, "below_conduction_band_eV": null}]}, "ground_state": {"method": "r²SCAN", "program": "our DFT code", "energy_above_hull_meV_per_atom": 32, "magnetic_order": "none"}, "notes_on_the_results": {"notes": ["Charges from +1 to −1 were calculated, in a supercell of 50 atoms whose images lie 9.9 Å apart. There, at one mean-value k-point, away from Γ, VASP relaxed twelve defect structures with PBEsol, and then, with r²SCAN, the best at each charge that the defect held. A relaxation stops, often at its first step in the second functional, once it is predicted to gain under 4 meV more in the first or 8 meV in the second, and that gain is counted. One that runs out of steps may have up to 50 meV left. The size correction (after Kumagai and Oba) uses a static permittivity of 12.1 to 12.3 by axis. Of three sites it is on the one that is lowest at a charge of −1, by 0.19 and 0.20 eV in PBEsol. Its other charges were started only there, and on another site its levels may differ. Of the four sites that S has, only three were calculated.", "VASP then ran HSE06 on two of the defect's structures and on the perfect cell, with the atoms held. Those are the states that were stable in r²SCAN or might become so, and the hybrid hasn't tested any other charge. The valence-band top is the perfect cell's highest level, moved by r²SCAN's step from its k-point to the true top, and the gap of 1.6 eV is HSE06's by our DFT code.", "A carrier is widely spread in the hybrid. In so small a cell its exchange with itself and the size correction then make its level too deep, so that isn't settled. In our tests such acceptors came out 0.15 to 0.35 eV deeper than measured.", "As the Fermi level rises through the gap, the defect's charge goes from 0 to −1. (0/−1) isn't settled, and came out 0.08 eV above the valence-band top and 1.56 eV below the conduction-band bottom. No positive state was found to be stable in the gap.", "Counting from the valence-band top, the study from r²SCAN's energies, in the same gap, has (0/−1) shallow, about 0.069 eV from the valence-band top by a hydrogen-like model.", "At a charge of −1, it has 1 As at 1.86 Å, 2 Zn at 2.00 to 2.03 Å and 1 Cu at 2.03 Å, where S had 1 Cu at 2.32 Å, 2 Zn at 2.36 Å and 1 As at 2.36 Å. At a charge of 0, with one unpaired electron, it has 1 As at 1.85 Å, 2 Zn at 2.00 to 2.03 Å and 1 Cu at 2.02 Å, where S had 1 Cu at 2.32 Å, 2 Zn at 2.36 Å and 1 As at 2.36 Å.", "At a charge of 0 a carrier has a wide orbital, which in so small a cell gains up to 0.14 eV too much by exchange with itself, so it may be bound that much less."]}, "run_times": {"this_property": ["Our DFT code, r²SCAN single point (25 atoms, 3×3×3 k-mesh): 21 s on 4 vCPUs (AMD EPYC).", "Our DFT code, HSE06 single point with band energies (25 atoms, 28 k-points, bands at 2 k-points): 4.5 min on 16 vCPUs (AMD EPYC).", "Our DFT code, r²SCAN single point with band energies (25 atoms, 54 k-points, bands at 4 k-points): 17 s on 16 vCPUs (AMD EPYC).", "Our DFT code, r²SCAN DFPT Γ-point phonons, permittivity and Born charges with their ground state (25 atoms, 4×4×4 k-mesh, further k-points of its own for the field's response): 6.5 min on 16 vCPUs (AMD EPYC).", "pydefect, finite-size charge corrections, 12 runs: 2 to 3 s each on 4 vCPUs (AMD EPYC), summing to 28 s.", "Its runs, timed or not, include those on the perfect crystal, and the semilocal search for the defect's structures."]}}